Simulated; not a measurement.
{"formula": "Nb4FeSi", "space_group": "P4/mcc", "property": "surface energy and work function", "of": {"face": "(1 0 0)", "terminations": ["Si, with Nb at 1.03 Å beneath it as cut", "Nb, with Nb at 1.12 Å and Fe at 2.09 Å beneath it as cut"]}, "method": {"name": "r²SCAN on a slab", "program": "dft", "known_error": "In our r²SCAN tests on four faces of Fe and Ni, work functions were 0.25 to 1.0 eV too low, and Fe's mean surface energy matched measurement; other magnets' are untested."}, "notes": ["The slab was started in the crystal's magnetic order, and no other was tried at the face.", "The surface stress is rough: in our test on one face of a metal, it went from 0.8 to 1.9 N/m with the mesh and the thickness.", "The moments are sizes, for each element's outermost atoms, however deep those lie. Each is within a sphere whose radius is about 0.4 of its atom's shortest bond, so a change in that bond at the face changes the value by that alone.", "The cut breaks 32.2 Nb–Nb (2.83 to 3.37 Å) and 25.7 Nb–Si (2.69 Å) bonds per nm², for the two new faces together.", "The slab's two sides differ, so its energy and stress are their means, and any pair of numbers is in the order of the terminations.", "The slab is bare and stoichiometric. A learned potential (PET-OMat) chose its cut and starting positions, from which r²SCAN relaxed it, with its middle held. A reconstruction may have been missed, and no other thickness was tried.", "The remaining notes are on the crystal's structure and ground state.", "A real form can lie above another if it is made at high pressure or temperature. DFT can also misrank two forms, as r²SCAN puts rutile above anatase, and hcp Co above bcc.", "r²SCAN puts the magnetic metals Cr, Fe and Co too low in energy beside many of their compounds, so one that has been made can seem unstable, most of all where that element is among its competing phases.", "r²SCAN can give a metal moments that are too large, or that the real one lacks, and can choose the wrong order."], "values": {"mean_surface_energy_J_per_m2": 2.67, "work_function_eV": [4.64, 3.54], "mean_tensile_surface_stress_averaged_over_directions_N_per_m": 0.7, "outer_atoms_move_out_from_slab_middle_A": [{"Si": -0.08}, {"Nb": -0.29}], "moment_within_spheres_of_topmost_atoms_μB": [{"Fe": 1.6}, {"Fe": 1.11}], "their_moment_within_spheres_in_the_crystal_μB": [{"Fe": 1.86}, {"Fe": 1.86}]}, "structure": {"cell": {"a": 6.244, "c": 4.981}, "sites": [["Nb", "8m", 0.1557, 0.3354, 0], ["Fe", "2a", 0, 0, 0.25], ["Si", "2c", 0.5, 0.5, 0.25]], "relaxed_in": "r²SCAN", "starting_structure": "a calculated one from the Materials Project", "slab": {"atoms": 48, "thickness_A": 12.5, "surface_cell": {"a": 4.98, "b": 12.49, "gamma": 90.0}}}, "ground_state": {"method": "r²SCAN", "program": "dft", "energy_above_hull_meV_per_atom": 79, "magnetic_order": "antiferromagnetic"}, "notes_on_the_results": {"notes": ["Another cut of this face gives 2.65 J/m².", "The remaining notes are on the crystal's structure and ground state.", "Another structure of this formula, one from Alexandria in space group I422, lies 61 meV per atom below the crystal."]}, "run_times": {"this_property": ["The learned potential PET-OMat, first guess at the structure, which DFT may not use (24 atoms): 8 s on 4 vCPUs (AMD EPYC).", "The learned potential PET-OMat, screening and relaxations of candidate slabs, 3 runs (at most 96 atoms): from 43 s (1 face) to 4.4 min (9 faces) on 16 vCPUs (AMD EPYC), summing to 6.1 min.", "r²SCAN relaxation in a fixed cell, 5 runs (spin-polarised, cell with vacuum): from 88 s (48 atoms, 24 k-points, 6 steps) to 32 min (72 atoms, 25 k-points, 9 steps) on 16 vCPUs, summing to 43 min.", "r²SCAN single point, 8 runs (spin-polarised): from 42 s (24 atoms, 686 k-points) to 10 min (72 atoms, 49 k-points, cell with vacuum) on 16 vCPUs (AMD EPYC), summing to 30 min.", "Together these used 21 vCPU-hours.", "These runs were for 5 cuts of its faces together."]}}